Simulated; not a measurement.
{"formula": "BaWO4", "space_group": "I4_1/a", "property": "how the gap and the moments change with volume and pressure", "method": {"name": "a calculation under pressure, starting from the crystal as relaxed in r²SCAN", "program": "our DFT code", "run_in": "r²SCAN", "as_run": ["Our DFT code calculated the response to pressure, in r²SCAN."], "in_general": "The crystal is held at 2% less and more volume, or 1% if its gap is narrow, with its shape and atoms relaxed, in the ground state's own method and magnetic order. The gap is that method's own, and not a hybrid's. No slope counts where the two sides differ widely, as when another band edge or spin state takes over. Our DFT code or VASP gives each cell's forces, stress, moments and levels. Our DFT code relaxes the atoms, and our own scripts do so for VASP, whose stress they correct for its cutoff. They also choose the cells and take differences."}, "structure": {"origin_choice": 2, "cell": {"a": 5.644, "c": 12.687}, "sites": [["Ba", "4a", 0, 0.25, 0.125], ["W", "4b", 0, 0.25, 0.625], ["O", "16f", 0.125, 0.0196, 0.7036]], "relaxed_in": "r²SCAN", "starting_structure": "a calculated one from the Materials Project"}, "values": {"gap's_slope_with_the_logarithm_of_the_volume_in_eV": 0.26, "gap's_slope_with_pressure_in_meV_per_GPa": -4.1, "least_direct_gap's_slope_with_the_logarithm_of_the_volume_in_eV": -0.24, "growth_of_the_moments_for_1%_more_volume_in_%": null, "bulk_modulus_under_hydrostatic_pressure_in_GPa": 63}, "notes_on_the_results": {"notes": ["Our DFT code calculated the response to pressure, in r²SCAN.", "Under pressure: with 2% less and more volume (steps of 0.02 in ln V), and the shape and atoms relaxed, the pressure changes by +1.32 and −1.20 GPa, which is a bulk modulus of 62.9 GPa. Each 1% of volume changes a by 0.27% and c by 0.46%.", "The r²SCAN gap changes by −5 meV when squeezed and by +6 meV when stretched, so dE/d ln V is 0.26 eV and dE/dP is −4.1 meV per GPa.", "The least direct gap changes by +6 meV when squeezed and by −3 meV when stretched, so its dE/d ln V is −0.24 eV and its dE/dP is 3.8 meV per GPa."]}, "run_times": {"this_calculation": ["Our DFT code, r²SCAN relaxation in a fixed cell, 7 runs (12 atoms, 200 k-points): from 6 s (1 step) to 20 s (2 steps) on 16 vCPUs, summing to 83 s.", "Our DFT code, r²SCAN single point with band energies, 3 runs (12 atoms, 4×4×4 k-mesh, bands at 44 k-points): 20 to 24 s each on 4 vCPUs (Intel Xeon), summing to 67 s.", "Together these used 27 vCPU-minutes."]}}